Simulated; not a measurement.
{"formula": "Pd4Pt2In", "space_group": "C2/m", "property": "relaxed structure and formation energy", "method": {"name": "r²SCAN", "program": "dft", "known_error": "On alloys and other crystals with few anions or none in our tests, it missed measured formation enthalpies by 0.05 eV per atom and volumes by 1.5% on average. Its competing phases and elements may have used any of our builds. Put on one zero, their energies agreed within 0.13 meV per atom in nine of ten, but about one magnetic run in fifty ended in another state."}, "notes": ["A learned potential took the relaxation's first steps, and DFT finished it. No distortion of lower symmetry was looked for, except any that an order of spins or orbitals brings, so the crystal may be unstable against one.", "The values with spin–orbit coupling rest on a further run, with no atom moved. All the others leave it out.", "The hull is built from a list of measured and predicted phases of these elements, in the same method. Most of those were relaxed by a learned potential and then loosely by DFT, which in a few left the potential's cell as it was.", "In our tests the cohesive energies of 22 transition metals missed by 0.4 eV per atom on average, and a compound carries its elements' errors in proportion.", "The states at the Fermi level are averaged over about 0.1 eV.", "A label such as Pd1 counts that element's sites, in the structure's order.", "The formation energy is relative to fcc Pd (ferromagnetic in r²SCAN, unlike the real metal; the moments lower that metal by about 10 meV per Pd atom), fcc Pt and tetragonal In.", "Our list of phases has no other structure of this formula, so none was compared."], "structure": {"cell": {"a": 8.728, "b": 3.96, "c": 6.382, "beta": 99.07}, "sites": [["Pd", "4i", 0.287, 0, 0.8558], ["Pd", "4i", 0.4286, 0, 0.2897], ["Pt", "4i", 0.1438, 0, 0.4319], ["In", "2a", 0, 0, 0]], "relaxed_in": "r²SCAN", "before_relaxation": {"source": "a calculated one from the Alexandria database", "space_group": "C2/m", "cell": {"a": 8.811, "b": 4.006, "c": 6.421, "beta": 98.99}, "sites": [["Pd", "4i", 0.2872, 0, 0.8553], ["Pd", "4i", 0.4281, 0, 0.2903], ["Pt", "4i", 0.1435, 0, 0.4317], ["In", "2a", 0, 0, 0]]}}, "values": {"formation_energy_eV_per_atom": -0.305, "energy_above_hull_meV_per_atom": 0, "cohesive_energy_eV_per_atom": 4.61, "band_gap_eV": 0.0, "states_at_fermi_level_per_eV_per_atom": 0.81, "unenhanced_sommerfeld_coefficient_mJ_per_K2_per_mol_of_atoms": 1.91, "density_g_per_cm3": 14.19, "volume_Å3_per_atom": 15.56, "magnetic_order": "none", "formation_energy_with_spin_orbit_eV_per_atom": -0.302, "band_gap_with_spin_orbit_eV": 0.0, "states_at_fermi_level_with_spin_orbit_per_eV_per_atom": 0.76, "dimensions_of_bonding": 3, "is_polar": false, "nearest_neighbours_Å": {"Pt–Pt": 2.76, "Pd–In": 2.77, "Pd–Pd": 2.78}, "neighbours": {"Pd1": "3 In (2 at 2.77 and 1 at 2.80 Å), 6 Pd (1 at 2.78, 2 at 2.79 and 3 at 2.85 Å) and 3 Pt (1 at 2.80 and 2 at 2.83 Å) [cuboctahedron]", "Pd2": "5 Pd (2 at 2.78, 2 at 2.79 and 1 at 2.85 Å), 5 Pt (3 at 2.78 and 2 at 2.80 Å) and 2 In at 2.84 Å [cuboctahedron]", "Pt": "3 Pt (2 at 2.76 and 1 at 2.78 Å), 8 Pd (3 at 2.78, 3 at 2.80 and 2 at 2.83 Å) and 1 In at 2.84 Å [cuboctahedron]", "In": "10 Pd (4 at 2.77, 2 at 2.80 and 4 at 2.84 Å) and 2 Pt at 2.84 Å [cuboctahedron]"}, "shortest_distances_of_other_pairs_Å": {"In–In": 3.96}, "lowest_mixture_of_other_formulas": [{"formula": "Pd4In", "space_group": "I4/m", "share_of_atoms": 0.429, "formation_energy_eV_per_atom": -0.414, "structure_is_from": "our own calculations"}, {"formula": "Pd2Pt3In", "space_group": "Fddd", "share_of_atoms": 0.343, "formation_energy_eV_per_atom": -0.342, "structure_is_by_analogy": true}, {"formula": "PdPt", "space_group": "R-3m", "share_of_atoms": 0.229, "formation_energy_eV_per_atom": -0.04, "structure_is_from": "the Materials Project"}], "energy_above_that_mixture_meV_per_atom": -2}, "notes_on_the_results": {"notes": ["The relaxed crystal is itself among the listed phases, one from Alexandria.", "No lower state came from starting with parallel or opposed spins."]}, "run_times": {"relaxation_and_ground_state": ["The learned potential PET-MAD, first guess at the structure, which DFT may not use (7 atoms): 13 s on 4 vCPUs (AMD EPYC).", "r²SCAN single point, 15 runs (7 atoms): from 7 s (320 k-points, light settings) to 29 s (300 k-points, spin-polarised, light settings) on 4 vCPUs (AMD EPYC), summing to 4.8 min.", "r²SCAN single point, 4 runs (14 atoms, spin-polarised, light settings): from 12 s (150 k-points) to 28 s (192 k-points) on 16 vCPUs (AMD EPYC), summing to 68 s.", "r²SCAN relaxation (7 atoms, 400 k-points, 5 steps): 12 s on 16 vCPUs (AMD EPYC).", "r²SCAN single point with band energies (7 atoms, 432 k-points, bands at 516 k-points): 21 s on 16 vCPUs (AMD EPYC).", "r²SCAN single point with density of states (7 atoms, 192 k-points, 1,536-point k-mesh for the density of states): 9 s on 16 vCPUs (AMD EPYC).", "r²SCAN+SOC single point with density of states (7 atoms, 192 k-points, 1,536-point k-mesh for the density of states): 29 s on 16 vCPUs (AMD EPYC).", "Together these used 57 vCPU-minutes."]}}